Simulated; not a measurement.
{"step": "CH3C* → CH2C* + H*", "face": "CsCl-type RuSi(110)", "about": "Part of a network of reactions for the thermal atomic layer deposition of RuSi on itself. The slab was cut from the crystal at rev-vdW-DF2's lattice (a = 2.931 Å), and is 6.3 Å thick, with its lowest 50% of atoms held and Ru and Si outermost. In rev-vdW-DF2 it had the lowest surface energy of 8 endings of 5 low-index faces that aren't polar, each in its smallest cell, at chemical potentials midway between those of the film's equilibria with its two neighbouring solids. In rev-vdW-DF2's tests of this slab with Cl, CO and an adatom, a finer k-mesh than the energies' moved an energy of adsorption by up to 0.03 eV (1.5%), a wider cell (where the site was the same) by 0.02 eV (1.1%), and more held layers by 0.04 eV (2.2%), where the percentages are of those energies' mean size. The film is taken to be this form of the crystal, though it may grow in another, or be amorphous.", "method": "Plane-wave PAW DFT in our DFT code. rev-vdW-DF2 made the structures and vibrations, from starts that learned potentials proposed, and r²SCAN+rVV10, optB88-vdW and RPBE are single points on those structures. optB88-vdW is close kin to rev-vdW-DF2, so their agreement shows little, and RPBE has no dispersion, so it binds large fragments too weakly. A star marks what is adsorbed. Each fragment is alone in its cell on a clean face, where a film that grows is crowded and rough. Energies are electronic, with no zero-point energy unless they say so. The slab is Ru32Si32, with its lowest 32 atoms held, in a cell of 0.97 nm² by 22.5 Å, with a dipole correction. Its k-mesh is 2×2 shifted for structures and 3×3 for energies, which are extrapolated from a Gaussian smearing of 0.2 eV. Each energy had a search for lower electronic states. rev-vdW-DF2's also tested for a magnet, and the other methods have spin only where it found one. Wavenumbers are with the slab held still, so by the reduced mass the stretch of a bond to one of its atoms is too low, by up to about half where that atom is much the lighter. Reactants and products are each at their lowest found, and apart, from runs that aren't among those timed here. Atoms count as bonded within 1.22 times the sum of their covalent radii plus 0.1 Å, and hollows of different stacking aren't told apart.", "search": "The learned potential PET-MAD began 18 scans and 40 guesses with the bonds half made, and refined the lowest, which it also tried at 24 other places. Another learned potential climbed from 32 copies of the lowest tops. DFT tried 1 of the lowest paths, and a lower one may exist. Moves between sites and conformers are taken to be faster than the step. One calculator jumped between all these structures, which is the likely cause of any warning on its trajectory's energy.", "known_errors": ["Against 15 barriers of small molecules on Ru, Rh, Ir and NiAl, derived from measurements (three are those of functionals that match molecular beams, one of them RPBE), the mean absolute error was 0.41 eV (46% of the mean size) in rev-vdW-DF2, 0.50 (55%) in r²SCAN+rVV10, 0.35 (39%) in optB88-vdW and 0.16 (18%) in RPBE. On average rev-vdW-DF2 put the 7 from the gas 0.56 eV (77%) too low, the 5 splittings on the surface 0.29 eV (31%) too low and the 3 recombinations 0.28 eV (22%) too high. In rev-vdW-DF2, 29 differences between them of over 0.2 eV (0.87 on average) were 58% off, and 86% had the right sign. So rev-vdW-DF2 missed our pass mark (0.2 eV and 25%, with differences under 50% off and 85% right in sign). RPBE met it. Trends between faces are barely tested. No measured case had a halogen, a precursor or a large ligand, or was on Mo or a silicide.", "A random 162 steps were searched again on PET-MAD alone, about three times as hard and from another seed. In rev-vdW-DF2 its top was over 0.1 eV lower (about 14% of a typical barrier) in 24, and that much higher in 11. Only 10 of the lower ones were converged saddles that lead to the products, and those were at most 0.5 eV lower.", "As a test of the program alone, VASP made r²SCAN+rVV10 single points on the same structures for 1099 steps of smaller fragments without spin. Its barriers differed from our DFT code's by a mean 0.004 eV (0.6% of their mean size), and by at most 0.03."], "outcome": "The top is a saddle that was converged on DFT's forces, with a negative curvature along its mode. DFT relaxations from its two sides gave the structures before and after it. Those could stop at 0.05 eV/Å, so either may be a shelf and no true minimum.", "top_above_the_reactants_eV": {"rev-vdW-DF2": 0.46, "r²SCAN+rVV10": 0.41, "optB88-vdW": 0.54, "RPBE": 0.6, "range": "0.19 eV, 38% of their mean size (0.13 eV without RPBE)"}, "reaction_energy_eV": {"rev-vdW-DF2": 0.04, "r²SCAN+rVV10": 0.0, "optB88-vdW": 0.09, "RPBE": 0.19, "range": "0.19 eV, of values near zero (0.09 eV without RPBE)", "signs": "too near zero to tell"}, "rates": {"about": "By transition-state theory, at kT/h over the highest in free energy of the top and the two sides, with no tunnelling, diffusion or count of equivalent paths. Where two fragments meet, a constant is per site, and is to be multiplied by both coverages. The adsorbate's atoms vibrate harmonically on a rigid slab, with imaginary modes and those under 50 cm⁻¹ raised to that, which understates the entropy of what is loosely bound.", "°C": [200, 300, 400], "forward": {"rev-vdW-DF2_zero_point_change_to_the_top_eV": -0.12, "rev-vdW-DF2_prefactor_over_the_top_at_300_°C_per_s": "2.4e+12", "log10_rate_constant_per_s": {"rev-vdW-DF2": [8.7, 9.4, 9.9], "r²SCAN+rVV10": [9.2, 9.8, 10.2], "optB88-vdW": [7.8, 8.6, 9.2], "RPBE": [7.2, 8.2, 8.8], "range": [2.0, 1.6, 1.4], "range_without_RPBE": [1.4, 1.2, 1.0]}}, "backward": {"rev-vdW-DF2_zero_point_change_to_the_top_eV": 0.0, "rev-vdW-DF2_prefactor_over_the_top_at_300_°C_per_s": "5.4e+12", "log10_rate_constant_per_s": {"rev-vdW-DF2": [8.3, 9.0, 9.6], "r²SCAN+rVV10": [8.3, 9.1, 9.7], "optB88-vdW": [7.9, 8.7, 9.3], "RPBE": [8.4, 9.1, 9.7], "range": [0.5, 0.4, 0.4], "range_without_RPBE": [0.4, 0.4, 0.4]}}}, "in_rev-vdW-DF2": {"apart": {"CH3C*": "C to 2 Ru and 1 Si", "CH2C*": "C to 2 Ru and 1 Si; C to 1 Ru", "H*": "H to 1 Ru"}, "along_the_path": {"before": {"eV_against_the_top_on_the_structures_mesh": -0.49, "parting_C2–H5_Å": 1.1, "bonded": "C to 2 Ru and 1 Si"}, "top": {"eV_against_the_top_on_the_structures_mesh": 0.0, "parting_C2–H5_Å": 1.8, "bonded": "C to 2 Ru and 1 Si; C to 1 Ru; H to 1 Ru"}, "after": {"eV_against_the_top_on_the_structures_mesh": -0.04, "parting_C2–H5_Å": 2.24, "bonded": "C to 2 Ru and 1 Si; C to 1 Ru; H to 1 Ru and 1 Si"}}, "at_the_top": {"bonds_to_the_slab_Å": {"C1–Si(s)": [1.83], "C1–Ru(s)": [2.06, 2.17], "C2–Ru(s)": [2.33], "H5–Ru(s)": [1.65]}, "own_bonds_Å": {"C1–C2": 1.41, "C2–H3": 1.1, "C2–H4": 1.09}, "bader_charge_e": -1.03, "bader_charges_e": {"C1": -1.01, "C2": -0.06, "H3": 0.05, "H4": 0.06, "H5": -0.07}, "work_function_eV": {"clean": 5.14, "with_it": 4.69}, "d_band_centre_of_the_bonded_atoms_when_clean_eV": -1.33, "largest_move_of_a_slab_atom_Å": 0.32, "wavenumbers_cm-1": "530i 200 265 375 417 471 582 823 1009 1031 1275 1436 1854 2988 3066", "structure_Å": "C1 0.00 0.00 1.08; C2 -0.11 -0.92 2.14; H3 -1.08 -1.06 2.64; H4 0.76 -1.13 2.76; H5 0.15 -2.58 1.51; Si(s) -1.29 0.76 0.03; Ru(s) -0.07 -1.89 0.03; Ru(s) 1.60 0.50 -0.11"}}, "run_times": ["a search for a fragment's poses with the learned potential PET-MAD (69 atoms): 122 s on 16 vCPUs (AMD EPYC).", "a search for a step's saddles with the learned potential PET-MAD (69 atoms): 423 s on 16 vCPUs (AMD EPYC).", "rev-vdW-DF2 search for a saddle and its ends in our DFT code, with the learned potential PET-MAD choosing the steps (69 atoms): 217 s on 16 vCPUs (AMD EPYC).", "rev-vdW-DF2 relaxation of a slab in our DFT code (64 atoms): 22 s on 16 vCPUs (AMD EPYC).", "rev-vdW-DF2 single point on a slab in our DFT code, with a search for lower electronic states, 3 runs (64 to 69 atoms): 13 to 758 s each on 16 vCPUs (AMD EPYC, Intel Xeon).", "r²SCAN+rVV10 single point on a slab in our DFT code, with a search for lower electronic states, 2 runs (64 to 69 atoms): 57 to 301 s each on 16 vCPUs (AMD EPYC, Intel Xeon).", "optB88-vdW single point on a slab in our DFT code, with a search for lower electronic states, 2 runs (64 to 69 atoms): 25 to 383 s each on 16 vCPUs (AMD EPYC, Intel Xeon).", "RPBE single point on a slab in our DFT code, with a search for lower electronic states, 2 runs (64 to 69 atoms): 15 to 23 s each on 16 vCPUs (AMD EPYC).", "searches for saddles and their ends with a learned potential, and not DFT (69 atoms): 16 s on one shared H100.", "rev-vdW-DF2 force constants of an adsorbate by finite differences in our DFT code (69 atoms): 303 s on 16 vCPUs (AMD EPYC)."]}